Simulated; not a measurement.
{"formula": "K2UO2Br4", "space_group": "C2/m", "property": "orbital make-up of the electronic states", "method": {"name": "r²SCAN+rVV10, with Löwdin's projections of the states", "program": "our DFT code", "known_error": "In our tests on 61 crystals, our DFT code and VASP agreed within 0.05 eV on a centre and 1 point on a share nine times in ten, but another choice of orbitals often changes a share by 10 to 60% of itself, and typically moves a centre by 0.1 eV, or by 0.3 for an early metal's d and 0.7 for a metal's p."}, "notes": ["Our DFT code projects the states on free atoms' orbitals, made orthogonal by Löwdin's method, and our own script averages over energy, so counts and shares are approximate.", "A shell's centre is the mean energy of the middle 80% of its filled states, over all its element's atoms, and its marks are the means around their 10% and 90% points. Its count includes its share of the bonds, so a formally empty shell has one too.", "What a shell has below the lowest energy that is counted, as in the 2s bands of N, O and F, is left out, so its count can be short.", "Energies are from the valence-band top, and states are counted down to −12 eV, or −17 for K 3p. A shell may have gaps between its marks, so its centre is a mean and needn't be a level. Weight in a distant band can pull a mark far out, and the centre too.", "In reality the 5f states of U are much changed by spin–orbit coupling and by correlation, which are left out, so their figures are only a rough guide.", "The shares of the highest filled and the lowest empty state are means over any states that are degenerate with them. Those within 0.3 eV can differ, since a flatter band nearby can outweigh that state.", "The rest of the states lies in shells that aren't named, such as most elements' outer s, or in no orbital, as between the atoms. Most metals' empty p shells aren't projected on, so their neighbours' counts and shares take in part of that weight.", "The d shell of U is wide enough to take in part of the neighbours' states, so its weight in the filled states can be too high.", "These states are calculated without spin–orbit coupling, which would split Br 4p.", "The remaining notes are on the crystal's structure and ground state.", "Where empty 5f levels set the gap, that in r²SCAN+rVV10 can be far narrower than a hybrid functional's, and we haven't tested it against measurement.", "With spin–orbit coupling a gap in r²SCAN+rVV10 is usually too narrow, so it needn't be nearer the real one than the gap without."], "values": {"filled_shells": {"K 3p": {"electrons_per_atom": 6.0, "centre_eV": -11.91, "lower_mark_eV": -12.0, "upper_mark_eV": -11.8}, "U 6d": {"electrons_per_atom": 1.9, "centre_eV": -2.91, "lower_mark_eV": -3.5, "upper_mark_eV": -1.5}, "U 5f": {"electrons_per_atom": 2.8, "centre_eV": -1.88, "lower_mark_eV": -2.8, "upper_mark_eV": -0.6}, "O 2p": {"electrons_per_atom": 4.3, "centre_eV": -2.93, "lower_mark_eV": -4.1, "upper_mark_eV": -1.4}, "Br 4p": {"electrons_per_atom": 5.4, "centre_eV": -1.07, "lower_mark_eV": -2.1, "upper_mark_eV": -0.2}}, "shares_within_0.3_eV_of_the_valence_band_top_percent": {"Br 4p": 93, "O 2p": 3, "U 5f": 2, "the rest": 1}, "shares_within_0.3_eV_of_the_conduction_band_bottom_percent": {"U 5f": 93, "Br 4p": 6, "the rest": 1}, "shares_of_the_highest_filled_state_percent": {"Br 4p": 93, "U 5f": 5, "O 2p": 1}, "shares_of_the_lowest_empty_state_percent": {"U 5f": 100}}, "structure": {"cell": {"a": 11.574, "b": 7.823, "c": 5.583, "beta": 93.24}, "sites": [["K", "4i", 0.3471, 0, 0.726], ["U", "2a", 0, 0, 0], ["O", "4i", 0.113, 0, 0.2264], ["Br", "8j", 0.1179, 0.2627, 0.7632]], "relaxed_in": "r²SCAN+rVV10", "starting_structure": "a calculated one, made by putting other elements into a structure from the Materials Project or the Crystallography Open Database and relaxing it with the learned potential PET-OMat"}, "ground_state": {"method": "r²SCAN+rVV10", "program": "our DFT code", "energy_above_hull_meV_per_atom": 0, "magnetic_order": "none"}, "notes_on_the_results": {"notes": ["The highest energy at which K 3p holds most of the states is −11.78 eV, and the next band begins 0.20 eV above that."]}, "run_times": {"this_property": ["Our DFT code, r²SCAN+rVV10 single point with density of states (9 atoms, 80 k-points, 810-point k-mesh for the density of states): 28 s on 16 vCPUs (Intel Xeon)."]}}